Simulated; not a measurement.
{"step": "COH* → CO* + H*", "face": "IrSi(011)", "about": "Part of a network of reactions for the thermal atomic layer deposition of IrSi on itself. The slab was cut from the crystal at rev-vdW-DF2's lattice (a = 5.556, b = 3.295, c = 6.265 Å), and is 7.4 Å thick, with its lowest 50% of atoms held and Si outermost. In rev-vdW-DF2 it had the lowest surface energy, by only 1 to 3%, of 38 endings of 9 low-index faces that aren't polar, each in its smallest cell, at chemical potentials midway between those of the film's equilibria with its two neighbouring solids. In rev-vdW-DF2's tests of this slab with Cl, CO and an adatom, a finer k-mesh than the energies' moved an energy of adsorption by up to 0.03 eV (1.6%), and more held layers by 0.07 eV (4.1%), where the percentages are of those energies' mean size.", "method": "Plane-wave PAW DFT in our DFT code. rev-vdW-DF2 made the structures and vibrations, from starts that learned potentials proposed, and r²SCAN+rVV10, optB88-vdW and RPBE are single points on those structures. optB88-vdW is close kin to rev-vdW-DF2, so their agreement shows little, and RPBE has no dispersion, so it binds large fragments too weakly. A star marks what is adsorbed. Each fragment is alone in its cell on a clean face, where a film that grows is crowded and rough. Energies are electronic, with no zero-point energy unless they say so. The slab is Ir48Si48, with its lowest 48 atoms held, in a cell of 1.57 nm² by 22.5 Å, with a dipole correction. Its k-mesh is 2×2 shifted for structures and 2×2 shifted for energies, which are extrapolated from a Gaussian smearing of 0.2 eV. Each energy had a search for lower electronic states. rev-vdW-DF2's also tested for a magnet, and the other methods have spin only where it found one. Wavenumbers are with the slab held still, so by the reduced mass the stretch of a bond to one of its atoms is too low, by up to about half where that atom is much the lighter. Reactants and products are each at their lowest found, and apart, from runs that aren't among those timed here. Atoms count as bonded within 1.22 times the sum of their covalent radii plus 0.1 Å, and hollows of different stacking aren't told apart.", "search": "The learned potential PET-MAD began 18 scans and 40 guesses with the bonds half made, and refined the lowest, which it also tried at 24 other places. Another learned potential climbed from 32 copies of the lowest tops. DFT tried 3 of the lowest paths, and a lower one may exist. Moves between sites and conformers are taken to be faster than the step. One calculator jumped between all these structures, which is the likely cause of any warning on its trajectory's energy.", "known_errors": ["Against 15 barriers of small molecules on Ru, Rh, Ir and NiAl, derived from measurements (three are those of functionals that match molecular beams, one of them RPBE), the mean absolute error was 0.41 eV (46% of the mean size) in rev-vdW-DF2, 0.50 (55%) in r²SCAN+rVV10, 0.35 (39%) in optB88-vdW and 0.16 (18%) in RPBE. On average rev-vdW-DF2 put the 7 from the gas 0.56 eV (77%) too low, the 5 splittings on the surface 0.29 eV (31%) too low and the 3 recombinations 0.28 eV (22%) too high. In rev-vdW-DF2, 29 differences between them of over 0.2 eV (0.87 on average) were 58% off, and 86% had the right sign. So rev-vdW-DF2 missed our pass mark (0.2 eV and 25%, with differences under 50% off and 85% right in sign). RPBE met it. Trends between faces are barely tested. No measured case had a halogen, a precursor or a large ligand, or was on Mo or a silicide.", "A random 162 steps were searched again on PET-MAD alone, about three times as hard and from another seed. In rev-vdW-DF2 its top was over 0.1 eV lower (about 14% of a typical barrier) in 24, and that much higher in 11. Only 10 of the lower ones were converged saddles that lead to the products, and those were at most 0.5 eV lower.", "As a test of the program alone, VASP made r²SCAN+rVV10 single points on the same structures for 1099 steps of smaller fragments without spin. Its barriers differed from our DFT code's by a mean 0.004 eV (0.6% of their mean size), and by at most 0.03."], "outcome": "The top is a saddle that was converged on DFT's forces, with a negative curvature along its mode. DFT relaxations from its two sides gave the structures before and after it. Those could stop at 0.05 eV/Å, so either may be a shelf and no true minimum.", "top_above_the_reactants_eV": {"rev-vdW-DF2": 0.58, "r²SCAN+rVV10": 0.5, "optB88-vdW": 0.72, "RPBE": 0.81, "range": "0.31 eV, 48% of their mean size (0.22 eV without RPBE)"}, "reaction_energy_eV": {"rev-vdW-DF2": -1.03, "r²SCAN+rVV10": -1.17, "optB88-vdW": -0.99, "RPBE": -0.98, "range": "0.19 eV, 18% of their mean size (0.18 eV without RPBE)", "signs": "agree"}, "rates": {"about": "By transition-state theory, at kT/h over the highest in free energy of the top and the two sides, with no tunnelling, diffusion or count of equivalent paths. Where two fragments meet, a constant is per site, and is to be multiplied by both coverages. The adsorbate's atoms vibrate harmonically on a rigid slab, with imaginary modes and those under 50 cm⁻¹ raised to that, which understates the entropy of what is loosely bound.", "°C": [200, 300, 400], "forward": {"rev-vdW-DF2_zero_point_change_to_the_top_eV": -0.18, "rev-vdW-DF2_prefactor_over_the_top_at_300_°C_per_s": "3.4e+12", "log10_rate_constant_per_s": {"rev-vdW-DF2": [8.1, 9.0, 9.5], "r²SCAN+rVV10": [9.0, 9.7, 10.2], "optB88-vdW": [6.7, 7.8, 8.5], "RPBE": [5.8, 7.0, 7.9], "range": [3.2, 2.7, 2.3], "range_without_RPBE": [2.3, 1.9, 1.7]}}, "backward": {"rev-vdW-DF2_zero_point_change_to_the_top_eV": -0.05, "rev-vdW-DF2_prefactor_over_the_top_at_300_°C_per_s": "1.8e+12", "log10_rate_constant_per_s": {"rev-vdW-DF2": [-4.4, -1.5, 0.6], "r²SCAN+rVV10": [-5.0, -2.0, 0.1], "optB88-vdW": [-5.4, -2.3, -0.1], "RPBE": [-6.2, -3.0, -0.7], "range": [1.8, 1.5, 1.3], "range_without_RPBE": [1.0, 0.8, 0.7]}}}, "in_rev-vdW-DF2": {"apart": {"COH*": "C to 2 Ir", "CO*": "C to 2 Ir", "H*": "H to 1 Ir"}, "along_the_path": {"before": {"eV_against_the_top_on_the_structures_mesh": -0.18, "parting_O2–H3_Å": 1.0, "bonded": "C to 1 Ir and 1 Si"}, "top": {"eV_against_the_top_on_the_structures_mesh": 0.0, "parting_O2–H3_Å": 1.24, "bonded": "C to 1 Ir and 1 Si; H to 1 Ir"}, "after": {"eV_against_the_top_on_the_structures_mesh": -0.91, "parting_O2–H3_Å": 2.69, "bonded": "C to 1 Ir and 1 Si; H to 1 Ir"}}, "at_the_top": {"bonds_to_the_slab_Å": {"C1–Si(s)": [1.88], "C1–Ir(s)": [1.99], "H3–Ir(s)": [1.92]}, "own_bonds_Å": {"C1–O2": 1.26, "O2–H3": 1.24}, "bader_charge_e": -0.62, "bader_charges_e": {"C1": 0.09, "O2": -1.05, "H3": 0.34}, "work_function_eV": {"clean": 4.95, "with_it": 4.99}, "d_band_centre_of_the_bonded_atoms_when_clean_eV": -2.11, "largest_move_of_a_slab_atom_Å": 0.23, "wavenumbers_cm-1": "1231i 155 309 422 455 605 787 1213 1518", "structure_Å": "C1 0.00 0.00 0.99; O2 0.93 -0.44 1.72; H3 1.52 -1.25 0.99; Ir(s) -0.68 -0.92 -0.63; Si(s) -0.56 1.60 0.18; Ir(s) 1.93 -1.89 -0.76"}}, "run_times": ["a search for a fragment's poses with the learned potential PET-MAD (99 atoms): 191 s on 16 vCPUs (AMD EPYC).", "a search for a step's saddles with the learned potential PET-MAD (99 atoms): 1,020 s on 16 vCPUs (AMD EPYC).", "rev-vdW-DF2 search for a saddle and its ends in our DFT code, with the learned potential PET-MAD choosing the steps (99 atoms): 856 s on 16 vCPUs (AMD EPYC).", "rev-vdW-DF2 relaxation of a slab in our DFT code (96 atoms): 55 s on 16 vCPUs (AMD EPYC).", "rev-vdW-DF2 single point on a slab in our DFT code, with a search for lower electronic states, 3 runs (96 to 99 atoms): 24 to 325 s each on 16 vCPUs (AMD EPYC).", "r²SCAN+rVV10 single point on a slab in our DFT code, with a search for lower electronic states, 2 runs (96 to 99 atoms): 126 to 306 s each on 16 vCPUs (AMD EPYC, Intel Xeon).", "optB88-vdW single point on a slab in our DFT code, with a search for lower electronic states, 2 runs (96 to 99 atoms): 24 to 46 s each on 16 vCPUs (AMD EPYC).", "RPBE single point on a slab in our DFT code, with a search for lower electronic states, 2 runs (96 to 99 atoms): 22 to 42 s each on 16 vCPUs (AMD EPYC, Intel Xeon).", "searches for saddles and their ends with a learned potential, and not DFT (99 atoms): 14 s on one shared H100.", "rev-vdW-DF2 force constants of an adsorbate by finite differences in our DFT code (99 atoms): 570 s on 16 vCPUs (Intel Xeon)."]}